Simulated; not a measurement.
{"material": "amorphous Zr₅₁Si₂₉N₂₀", "family": "amorphous metals", "design": {"base": "Zr", "second": "Si", "second_percent": 29, "third": "N", "third_percent": 20, "fourth": null, "fourth_percent": 0}, "nominal_atomic_percent": {"N": 20.0, "Si": 29.0, "Zr": 51.0}, "method": "The learned potential PET-MAD-S 1.6 cooled 6 melts of about 100 atoms (starting temperature 3200 to 3800 K) at 70 to 83 K/ps, with its pressure corrected to DFT's, to 45% of their starting temperature, and then to 300 K in a few ps. r²SCAN then relaxed each glass's atoms and volume at 0 K. Where there is nitrogen, springs keep its atoms from pairing while a cell is hot, so a real melt might lose that nitrogen as gas. So fast a quench leaves more disorder than a real glass has, and the composition may really crystallise or unmix. VASP then calculated the cells in r²SCAN at one k-point, without spin. A cell counts as relaxed if no force is over 0.15 eV/Å. For the moduli, our DFT code relaxed the atoms of each cell further, to a tolerance of 0.01 eV/Å, in r²SCAN at one k-point, at VASP's volume and with spin treated as in VASP. In the cells that gave moduli, atoms moved by up to 0.74 Å, so some of the moduli are of a slightly different structure from the other values'. Our DFT code then relaxed the atoms again under each of six strains, at ±1%. A cell gives no moduli if an atom then moves by over 0.15 Å. The cells that stay elastic may be stiffer than the others. One k-point is coarse for a metal, so a finer mesh could move the moduli either way. The moduli are Voigt's averages, an upper bound. Neighbours are counted within the mean of their solid-angle shells (but within 0.4 Å of the sum of their covalent radii for a pair with N), and their means are over the atoms. The mean bond length averages each kind of bond's median. The formation energy is from the elements' crystals and molecules, whose runs had their own cutoff and k-meshes, with no correction.", "check_against_measurements": {"summary": "Against measurements on amorphous metals, this method's mean error, and its root-mean-square error in a change, were: density 3% high and 9% (31 cases); Young's modulus 9% low and 17% (58 cases, and 2 with no value). Over amorphous materials of all sorts, they were 1% high and 2% for 50 bond lengths, and 1% high and 13% for 53 coordination numbers. No formation energy or thermal conductivity was compared. Magnetisations were compared almost only for alloys rich in Fe, Co and Ni. The spins start parallel, so a dilute alloy can keep a moment here and really be no ferromagnet, as Co₄₅Y₅₅ did, with 0.12 T. Moduli for which DFT relaxed the atoms under strain, as here, weren't compared with measurements. In those that were, a learned potential proposed how the atoms shift, which relaxes them less fully, and so gives stiffer values. So this record's method is probably further below measured moduli, on average, than that comparison shows.", "properties": {"density": {"bar": "missed, with an error in a change of 9%, against a bar of 5.5% and 80% for predicting no change", "least_change_taken_as_resolved": "10%"}, "Young's modulus": {"bar": "unchecked", "least_change_taken_as_resolved": "22%"}}}, "caution": "Some of these results are doubtful; see the notes after them.", "density_g_per_cm3": {"mean": 5.663, "standard_error": 0.02, "cells": 6}, "youngs_modulus_gpa": {"mean": 127.502, "standard_error": 9.175, "cells": 4}, "mean_coordination": {"mean": 10.23, "standard_error": 0.041, "cells": 6}, "mean_bond_length_angstrom": {"mean": 2.843, "standard_error": 0.008, "cells": 6}, "formation_energy_ev_per_atom": {"mean": -0.969, "standard_error": 0.007, "cells": 6}, "reuss_lower_bound_on_youngs_modulus_gpa": 109.617, "neighbours": {"N": {"Si": {"number": 0.033, "median_distance_angstrom": 1.878}, "Zr": {"number": 5.308, "median_distance_angstrom": 2.26}}, "Si": {"N": {"number": 0.023, "median_distance_angstrom": 1.878}, "Si": {"number": 2.356, "median_distance_angstrom": 2.665}, "Zr": {"number": 7.017, "median_distance_angstrom": 2.834}}, "Zr": {"N": {"number": 2.082, "median_distance_angstrom": 2.26}, "Si": {"number": 3.99, "median_distance_angstrom": 2.834}, "Zr": {"number": 6.549, "median_distance_angstrom": 3.264}}}, "notes_on_the_results": {"remarks": ["Cell 2 gave no elastic constants. An atom moved by over 0.15 Å under a strain of 1%, which doesn't count as elastic.", "Cell 4 gave no elastic constants. An atom moved by over 0.15 Å under a strain of 1%, which doesn't count as elastic.", "For Si–Si, over half of the pairs counted lie more than 0.4 Å beyond the sum of their covalent radii, so the figures may take in near contacts as well as bonds.", "The quench from a hot melt sets whether silicon bonds to nitrogen, and can leave far too few such bonds. Si–N is the preferred bond in real sputtered W–Si–N films (Louro et al., Surf. Coat. Technol. 142, 964, 2001). In a test with two cells for each case, glasses whose melts were steered towards Si–N bonds relaxed in r²SCAN to 0.06 and 0.10 eV per atom below unsteered ones for two W–Si–N alloys, but to 0.06 above for Ta₅₀Si₂₀N₃₀. Their densities were under 2% lower, and their Young's moduli within about 5%, though one alloy that was steered half as hard came out 18% softer."]}, "run_times": ["tight r²SCAN relaxation in our DFT code, 6 runs (100 atoms): 21 to 91 s each on 16 vCPUs (AMD EPYC).", "r²SCAN relaxations in our DFT code at a strain of each sign, 26 runs (100 atoms): 39 to 134 s each on 16 vCPUs (AMD EPYC, Intel Xeon)."]}